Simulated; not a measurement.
{"formula": "La3ZrSb5", "space_group": "P6_3/mcm", "property": "shifts of the vibrations at Γ with pressure", "method": {"name": "harmonic modes at Γ, from force constants by displacements in r²SCAN+rVV10, in cells with 2% less and more volume, with the shape and atoms relaxed", "program": "The DFT code, with our own scripts for the modes and their slopes", "known_error": "In our only test on a metal, Sb, the slope was nearly twice the measured one, while in 14 insulators without moments, half of 62 measured slopes, all under 10 cm⁻¹ per GPa, were met within 0.4."}, "notes": ["A Grüneisen parameter is −d ln ν/d ln V, and a slope is that times the frequency over the bulk modulus, both at zero pressure and 0 K.", "Under 50 cm⁻¹ neither a Grüneisen parameter nor a slope counts as a value, since a small error in the forces can change them much.", "In our tests, two codes' Grüneisen parameters differed by up to 0.15 for lines above 170 cm⁻¹, and mostly by up to 0.4 for those from 90 to 150, and none under 90 was compared. For a line near 90 cm⁻¹ that pressure softens fast, they were −5.9 and −4.4.", "In our tests on 20 non-magnetic metals in r²SCAN, 1.5 times the k-points along each axis changed the highest line's Grüneisen parameter by 3% or less in 18, and by 10 and 14% in the other two.", "The k-points can move a metal's low modes far: in our tests a denser mesh raised one by half in one metal, and made a large imaginary one real in another.", "The values leave out spin–orbit coupling."], "caution": "Some of these results are doubtful; see the notes after them.", "structure": {"cell": {"a": 9.634, "c": 6.373}, "sites": [["La", "6g", 0.3829, 0, 0.25], ["Zr", "2b", 0, 0, 0], ["Sb", "4d", "1/3", "2/3", 0], ["Sb", "6g", 0.7414, 0, 0.25]], "relaxed_in": "r²SCAN+rVV10", "starting_structure": "a calculated one from the Materials Project"}, "values": {"highest_mode_slope_cm-1_per_GPa": 4.6, "highest_mode_gruneisen_parameter": 1.37, "least_gruneisen_parameter_of_modes_from_50_cm-1": 0.5, "modes": [{"frequency_cm-1": 31, "symmetry": "A2g", "allowed_in": "neither Raman nor infrared", "gruneisen_parameter": null, "slope_cm-1_per_GPa": null, "kinetic_energy_and_motion": "Sb 50%, La 50%"}, {"frequency_cm-1": 67, "symmetry": "E1u", "allowed_in": "infrared", "gruneisen_parameter": 1.1, "slope_cm-1_per_GPa": 1.1, "kinetic_energy_and_motion": "Sb 45%, La 37%, Zr 18%"}, {"frequency_cm-1": 70, "symmetry": "E2u", "allowed_in": "neither Raman nor infrared", "gruneisen_parameter": 1.0, "slope_cm-1_per_GPa": 1.1, "kinetic_energy_and_motion": "La 69%, Sb 30%"}, {"frequency_cm-1": 76, "symmetry": "E2g", "allowed_in": "Raman", "gruneisen_parameter": 1.9, "slope_cm-1_per_GPa": 2.2, "kinetic_energy_and_motion": "La 66%, Sb 34%"}, {"frequency_cm-1": 77, "symmetry": "A2u", "allowed_in": "infrared", "gruneisen_parameter": 2.2, "slope_cm-1_per_GPa": 2.5, "kinetic_energy_and_motion": "Sb 82%, Zr 15%"}, {"frequency_cm-1": 78, "symmetry": "B1g", "allowed_in": "neither Raman nor infrared", "gruneisen_parameter": 1.7, "slope_cm-1_per_GPa": 2.0, "kinetic_energy_and_motion": "Sb 100%"}, {"frequency_cm-1": 78, "symmetry": "E2g", "allowed_in": "Raman", "gruneisen_parameter": 1.5, "slope_cm-1_per_GPa": 1.8, "kinetic_energy_and_motion": "Sb 58%, La 42%"}, {"frequency_cm-1": 83, "symmetry": "B2u", "allowed_in": "neither Raman nor infrared", "gruneisen_parameter": 1.4, "slope_cm-1_per_GPa": 1.7, "kinetic_energy_and_motion": "La 58%, Sb 42%"}, {"frequency_cm-1": 83, "symmetry": "B1u", "allowed_in": "neither Raman nor infrared", "gruneisen_parameter": 2.9, "slope_cm-1_per_GPa": 3.6, "kinetic_energy_and_motion": "Sb 57%, La 43%"}, {"frequency_cm-1": 86, "symmetry": "E1g", "allowed_in": "Raman", "gruneisen_parameter": 0.5, "slope_cm-1_per_GPa": 0.7, "kinetic_energy_and_motion": "Sb 56%, La 44%"}, {"frequency_cm-1": 97, "symmetry": "A2g", "allowed_in": "neither Raman nor infrared", "gruneisen_parameter": 2.8, "slope_cm-1_per_GPa": 4.2, "kinetic_energy_and_motion": "Sb 97%"}, {"frequency_cm-1": 101, "symmetry": "A2u", "allowed_in": "infrared", "gruneisen_parameter": 2.5, "slope_cm-1_per_GPa": 3.8, "kinetic_energy_and_motion": "La 55%, Sb 30%"}, {"frequency_cm-1": 102, "symmetry": "E2u", "allowed_in": "neither Raman nor infrared", "gruneisen_parameter": 1.8, "slope_cm-1_per_GPa": 2.7, "kinetic_energy_and_motion": "Sb 77%"}, {"frequency_cm-1": 104, "symmetry": "E1g", "allowed_in": "Raman", "gruneisen_parameter": 1.6, "slope_cm-1_per_GPa": 2.6, "kinetic_energy_and_motion": "Sb 97%"}, {"frequency_cm-1": 104, "symmetry": "B1u", "allowed_in": "neither Raman nor infrared", "gruneisen_parameter": 2.3, "slope_cm-1_per_GPa": 3.6, "kinetic_energy_and_motion": "Sb 66%, La 33%"}, {"frequency_cm-1": 105, "symmetry": "B2g", "allowed_in": "neither Raman nor infrared", "gruneisen_parameter": 0.6, "slope_cm-1_per_GPa": 1.0, "kinetic_energy_and_motion": "La 62%, Sb 38%"}, {"frequency_cm-1": 105, "symmetry": "E1u", "allowed_in": "infrared", "gruneisen_parameter": 1.6, "slope_cm-1_per_GPa": 2.5, "kinetic_energy_and_motion": "Sb 65%, La 28%"}, {"frequency_cm-1": 115, "symmetry": "E2u", "allowed_in": "neither Raman nor infrared", "gruneisen_parameter": 1.8, "slope_cm-1_per_GPa": 3.2, "kinetic_energy_and_motion": "Sb 72%, La 19%"}, {"frequency_cm-1": 116, "symmetry": "A1g", "allowed_in": "Raman", "gruneisen_parameter": 1.5, "slope_cm-1_per_GPa": 2.6, "kinetic_energy_and_motion": "La 95%"}, {"frequency_cm-1": 118, "symmetry": "E2g", "allowed_in": "Raman", "gruneisen_parameter": 2.1, "slope_cm-1_per_GPa": 3.8, "kinetic_energy_and_motion": "Sb 57%, La 43%"}, {"frequency_cm-1": 125, "symmetry": "E1u", "allowed_in": "infrared", "gruneisen_parameter": 2.1, "slope_cm-1_per_GPa": 4.1, "kinetic_energy_and_motion": "Sb 56%, La 44%"}, {"frequency_cm-1": 129, "symmetry": "E1g", "allowed_in": "Raman", "gruneisen_parameter": 2.3, "slope_cm-1_per_GPa": 4.5, "kinetic_energy_and_motion": "La 54%, Sb 46%"}, {"frequency_cm-1": 130, "symmetry": "B1u", "allowed_in": "neither Raman nor infrared", "gruneisen_parameter": 1.9, "slope_cm-1_per_GPa": 3.9, "kinetic_energy_and_motion": "Sb 68%, La 23%"}, {"frequency_cm-1": 132, "symmetry": "A2u", "allowed_in": "infrared", "gruneisen_parameter": 2.0, "slope_cm-1_per_GPa": 4.0, "kinetic_energy_and_motion": "Zr 62%, Sb 33%; stretches Zr–Sb"}, {"frequency_cm-1": 134, "symmetry": "E2g", "allowed_in": "Raman", "gruneisen_parameter": 1.5, "slope_cm-1_per_GPa": 3.1, "kinetic_energy_and_motion": "Sb 99%; stretches Zr–Sb"}, {"frequency_cm-1": 141, "symmetry": "B2g", "allowed_in": "neither Raman nor infrared", "gruneisen_parameter": 1.8, "slope_cm-1_per_GPa": 3.8, "kinetic_energy_and_motion": "Sb 62%, La 38%"}, {"frequency_cm-1": 141, "symmetry": "A2g", "allowed_in": "neither Raman nor infrared", "gruneisen_parameter": 2.1, "slope_cm-1_per_GPa": 4.6, "kinetic_energy_and_motion": "Sb 53%, La 47%"}, {"frequency_cm-1": 142, "symmetry": "B2u", "allowed_in": "neither Raman nor infrared", "gruneisen_parameter": 1.6, "slope_cm-1_per_GPa": 3.5, "kinetic_energy_and_motion": "Sb 58%, La 42%"}, {"frequency_cm-1": 143, "symmetry": "E1u", "allowed_in": "infrared", "gruneisen_parameter": 1.8, "slope_cm-1_per_GPa": 3.8, "kinetic_energy_and_motion": "La 53%, Sb 47%"}, {"frequency_cm-1": 144, "symmetry": "A1g", "allowed_in": "Raman", "gruneisen_parameter": 1.5, "slope_cm-1_per_GPa": 3.2, "kinetic_energy_and_motion": "Sb 95%; stretches Zr–Sb"}, {"frequency_cm-1": 144, "symmetry": "E2g", "allowed_in": "Raman", "gruneisen_parameter": 1.5, "slope_cm-1_per_GPa": 3.3, "kinetic_energy_and_motion": "Sb 52%, La 48%"}, {"frequency_cm-1": 177, "symmetry": "E2u", "allowed_in": "neither Raman nor infrared", "gruneisen_parameter": 1.46, "slope_cm-1_per_GPa": 3.9, "kinetic_energy_and_motion": "Zr 77%, Sb 20%; stretches Zr–Sb"}, {"frequency_cm-1": 192, "symmetry": "E1u", "allowed_in": "infrared", "gruneisen_parameter": 1.19, "slope_cm-1_per_GPa": 3.5, "kinetic_energy_and_motion": "Zr 66%, Sb 32%; stretches Zr–Sb"}, {"frequency_cm-1": 224, "symmetry": "B1u", "allowed_in": "neither Raman nor infrared", "gruneisen_parameter": 1.37, "slope_cm-1_per_GPa": 4.6, "kinetic_energy_and_motion": "Zr 91%; stretches Zr–Sb"}], "bulk_modulus_GPa": 66, "percent_change_of_axes_for_1_percent_of_volume": {"a": 0.32, "c": 0.35}}, "ground_state": {"method": "r²SCAN+rVV10", "program": "dft", "energy_above_hull_meV_per_atom": 0, "magnetic_order": "none"}, "notes_on_the_results": {"notes": ["If it's really a metal, free electrons largely hide the infrared lines.", "A separate calculation of its harmonic spectrum, by frozen waves, found no imaginary mode at its own wavevectors."]}, "run_times": {"this_property": ["r²SCAN+rVV10 relaxation in a fixed cell, 7 runs (18 atoms, 200 k-points): from 20 s (2 steps) to 39 s (4 steps) on 16 vCPUs (AMD EPYC), summing to 3.3 min.", "r²SCAN+rVV10 finite-difference Γ-point phonons with their ground state, 3 runs (18 atoms, 200 k-points): 9.1 to 10 min each on 16 vCPUs (AMD EPYC), summing to 30 min.", "Together these used 8.8 vCPU-hours."]}}